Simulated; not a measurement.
{"formula": "ScIrSn", "space_group": "P6_3/mmc", "property": "Bader charges", "method": {"name": "r²SCAN, with Bader's analysis of the density", "program": "our DFT code", "known_error": "In our tests on over 100 crystals, our DFT code's and VASP's mean charges of an element differed by 0.01 e in the median, and by about 0.3 e at most, in perchlorates, where our DFT code's match a calculation with all the electrons."}, "notes": ["A Bader charge is not an oxidation state: in a salt it's usually smaller, and in an alloy it also counts how the atoms share the space.", "Our own script averages the atoms' charges, and gives any maximum of the density on a bond between two like atoms of a non-metal or metalloid to those atoms.", "Electrons between the atoms, as in an electride, count as an atom's unless the density has a maximum there.", "The values leave out spin–orbit coupling."], "values": {"mean_charges_e": {"Sc": 1.58, "Ir": -1.73, "Sn": 0.16}, "mean_basin_volumes_Å3": {"Sc": 10.8, "Ir": 25.4, "Sn": 19.3}}, "structure": {"cell": {"a": 4.596, "c": 6.075}, "sites": [["Sc", "2a", 0, 0, 0], ["Ir", "2c", "1/3", "2/3", 0.25], ["Sn", "2d", "1/3", "2/3", 0.75]], "relaxed_in": "r²SCAN", "starting_structure": "a calculated one from the Alexandria database"}, "ground_state": {"method": "r²SCAN", "program": "our DFT code", "energy_above_hull_meV_per_atom": 61, "magnetic_order": "none"}, "notes_on_the_results": {"notes": ["The remaining notes are on the crystal's structure and ground state.", "The crystal lies 61 meV per atom above another structure of this formula, one built by analogy with a form of LuIrSn, in space group P-62m."]}, "run_times": {"this_property": ["Our DFT code, r²SCAN single point with Bader charges (6 atoms, 968 k-points): 17 s on 4 vCPUs (Intel Xeon)."]}}